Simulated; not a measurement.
{"formula": "Rb2AgVS4", "space_group": "Fddd", "property": "a calculation that gave no result", "of": "the paramagnet's gap, local moments and mass enhancement, from its d electrons' repulsion", "method": {"name": "DFT+DMFT, starting from the crystal as relaxed in r²SCAN+rVV10", "program": "Quantum ESPRESSO 7.5", "settings": {"double_counting": "fixed", "bands": "pbesol", "kelvin": 600, "anion_u": true}, "in_general": "Dynamical mean-field theory solves open d shells' density–density repulsion by quantum Monte Carlo, without magnetic order, spin–orbit coupling or correlations between atoms. It starts from DFT, with a fixed U lowering anions' p levels. U is from linear response (±0.5 eV), and J 70% of the atom's. Gaps are mostly within 1 eV of measurement (Fe₂O₃'s is nearly doubled), γ within about threefold. Some Mott insulators stay metallic. This calculation starts from PBEsol's bands. In our tests its gaps on r²SCAN's and PBEsol's bands differed by up to about 0.8 eV, either way. On r²SCAN's its γ was lower in 9 of 10 metals, typically by 15%, and so further below measurement in 8. On r²SCAN's bands over a third of the high-spin oxides of Mn, Fe and Co didn't settle, and so got no values. On PBEsol's, the fluoride MnF₂'s gap is 2 to 4 eV too narrow. Quantum ESPRESSO gives the bands and U. TRIQS gives the orbitals and lattice sums, and w2dynamics the Monte Carlo, which TRIQS repeats. Our own scripts run the loop, fit the self-energy, and derive gaps, masses and γ."}, "notes": ["Its times may leave out other runs that it had begun."], "structure": {"origin_choice": 2, "cell": {"a": 5.784, "b": 13.261, "c": 22.892}, "sites": [["Rb", "16g", 0.125, 0.125, 0.4439], ["Ag", "8a", 0.125, 0.125, 0.125], ["V", "8b", 0.125, 0.125, 0.625], ["S", "32h", 0.0796, 0.2773, 0.9309]], "relaxed_in": "r²SCAN+rVV10", "starting_structure": "a measured one from the Crystallography Open Database"}, "notes_on_the_results": {"notes": ["In PBEsol without spin, the d shells of Ag and V have under 0.25 states in the nearest 1.5 eV of the filled bands or of the empty ones. That is this method's cut-off, so it finds no open shell to correlate."]}, "run_times": {"this_calculation": ["Quantum ESPRESSO, PBEsol ground state with its orbital projections (16 atoms): 1.8 min on 16 vCPUs (AMD EPYC)."]}}